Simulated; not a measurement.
{"formula": "K6HgS4", "space_group": "P6_3mc", "property": "band gap", "method": {"name": "HSE06, without phonons or spin–orbit coupling, but for the values that name the coupling", "program": "dft", "known_error": "In our tests on 150 semiconductors to which it gave 1 to 4 eV, HSE06 missed the measured gap by 0.3 eV on average, and was up to about 1 eV too narrow in ionic ones."}, "notes": ["The change that spin–orbit coupling makes to the gap is from HSE06 made self-consistent with it."], "values": {"band_gap_eV": 2.66, "gap_type": "direct", "valence_top_at": "Γ", "conduction_bottom_at": "Γ", "least_direct_gap_eV": 2.66, "band_gap_with_spin_orbit_eV": 2.65, "least_direct_gap_with_spin_orbit_eV": 2.65}, "structure": {"cell": {"a": 9.967, "c": 7.567}, "sites": [["K", "6c", 0.1489, 0.8511, 0], ["K", "6c", 0.4731, 0.5269, 0.3257], ["Hg", "2b", "1/3", "2/3", 0.7007], ["S", "2b", "1/3", "2/3", 0.0481], ["S", "6c", 0.1897, 0.8103, 0.5983]], "relaxed_in": "r²SCAN+rVV10", "starting_structure": "a measured one from the Crystallography Open Database"}, "ground_state": {"method": "r²SCAN+rVV10", "program": "dft", "energy_above_hull_meV_per_atom": 0, "band_gap_eV": 2.01, "band_gap_with_spin_orbit_eV": 1.99, "magnetic_order": "none"}, "run_times": {"this_property": ["HSE06 single point with band energies (22 atoms, 3×3×3 k-mesh, bands at 4 k-points): 61 s on 32 vCPUs (AMD EPYC).", "HSE06 single point (22 atoms, 12 k-points): 28 s on 16 vCPUs (AMD EPYC).", "HSE06+SOC single point (22 atoms, 12 k-points): 69 s on 32 vCPUs (AMD EPYC).", "Together these used 77 vCPU-minutes."]}}